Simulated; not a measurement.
{"formula": "SrLaAgGe", "space_group": "F-43m", "property": "plasma frequency and Fermi velocity", "method": {"name": "r²SCAN", "program": "The DFT code and BoltzTraP2 26.3.1", "known_error": "In our tests on 28 metals, its plasma frequencies missed the measured ones by 13% in the median and were mostly too high, most of all in the magnets Fe and FeSn, at 1.7 and 2.6 times the measured."}, "notes": ["BoltzTraP2 interpolated the bands from 1059 irreducible k-points. The sums over the Fermi surface are at 300 K, without spin–orbit coupling. The plasma frequency is Drude's, unscreened. All electrons are taken to have one mean free path λ, which isn't calculated. Correlations that make electrons heavier are left out."], "values": {"plasma_frequency_eV": 2.28, "rms_fermi_velocity_1e5_m_per_s": 5.86, "resistivity_times_mean_free_path_1e-16_ohm_m2": 59.8}, "structure": {"cell": {"a": 7.619}, "sites": [["Sr", "4a", 0, 0, 0], ["La", "4b", 0.5, 0.5, 0.5], ["Ag", "4c", 0.25, 0.25, 0.25], ["Ge", "4d", 0.75, 0.75, 0.75]], "relaxed_in": "r²SCAN", "starting_structure": "a calculated one from the Alexandria database"}, "ground_state": {"method": "r²SCAN", "program": "dft", "energy_above_hull_meV_per_atom": 106, "magnetic_order": "none"}, "notes_on_the_results": {"notes": ["On their own k-mesh, these sums have 0.16 states per eV and atom at the Fermi level."]}, "run_times": {"this_property": ["r²SCAN single point with band energies, 8 runs (4 atoms, 432 k-points): from 7 s (bands at 35 k-points) to 66 s (bands at 320 k-points) on 4 vCPUs, summing to 4.1 min.", "r²SCAN single point with band energies (4 atoms, 432 k-points, bands at 1,059 k-points): 9 s on 16 vCPUs (AMD EPYC).", "BoltzTraP2, band interpolation and Boltzmann transport, 5 runs (4 atoms, 3 bands): from 7 s (35 irreducible k-points) to 22 s (1,059 irreducible k-points) on 4 vCPUs (AMD EPYC), summing to 51 s.", "Together these used 22 vCPU-minutes."]}}